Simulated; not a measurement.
{"material": "amorphous SiO₂/largely crystalline HfO₂ with an oxide layer of 50% Al and 50% Ti, at 3.6×10¹⁴ cations/cm²", "family": "thinner and thicker dipole layers between amorphous silica and largely crystalline hafnia", "design": {"dopant": "Al", "codopant": "Ti", "share": 50, "cations": 4}, "added_cations_1e14_per_cm2": {"Al": 1.81, "Ti": 1.81}, "method": "Learned potentials made this structure. NEP89 quenched the two films, and PET-MAD relaxed them, and then, with every mass set to 25 u, melted the middle of the stack at 5000 K, held it at 3200 K for 4.5 ps, cooled it to 1400 K in 9 ps and then to 100 K, and relaxed it. r²SCAN at 500 eV (PAW, Γ point, dipole correction) then relaxed it for up to 12 steps, towards 0.12 eV/Å. Atoms tagged 0 stayed where the potentials put them, and those tagged 2 moved as one body. The undoped stacks' and crystalline oxides' values were calculated beforehand in the DFT code, with the same PAW files. A threshold shift is the vacuum step of a blank, which is the same stack with a layer of HfO₂, less this stack's. The blank's layer has as many cations as this one. What HSE06 adds to the blank is taken from a blank with eight. No cell was tested for whether bonds still join the silica to the hafnia.", "check_against_measurements": "At this dose the method failed its check. With La, Al and Y, mean shifts from the blank were 0.165 V off, where predicting no shift gives 0.166, though the three came out in the measured order. From the stack with no layer, which wasn't the check's zero, they were 0.05 V off. The measured values were interpolated or scaled from other doses, and the other elements and quantities are unchecked at this one. Measured with Al alone, in other stacks: +40 mV for each 10¹⁴/cm² (Suarez-Segovia et al., IEEE Electron Device Letters), and +0.12 V for 0.56 nm of its oxide (Zheng et al., IEEE Transactions on Electron Devices, 2022). Measured with Ti alone, in other stacks: about +0.25 V for 1 nm of its oxide (Maeng et al., Applied Physics Letters 96, 082905, 2010).", "limits": "There is no silicon channel, gate metal or fixed charge, and the layer was put at the interface by hand. The potentials have no explicit long-range electrostatics. PET-MAD's energies favour large dipoles more than r²SCAN's do, so it probably exaggerates differences between layers. The slab's free faces can set its gap. The melt's height is fixed by an assumed volume for each oxide, which the added thickness mostly repeats.", "note": "This is one small glass. Its step scatters from glass to glass by 0.6 to 1.2 V, depending on the layer, so only the mean of many is a prediction. A state's shares are as the DFT code divides it among the atoms, and another division would give other shares.", "zero_of_the_shifts": "The blank only adds HfO₂ to HfO₂, which should shift nothing, yet its vacuum step lies 0.21 ± 0.05 V from that of the stack with no layer, for an unknown cause. So the zero of these shifts is unsure by about that much, and those from the blank were mostly more negative than the measured ones.", "threshold_shift_of_all_cells_V": {"mean": 0.027, "standard_error": 0.071, "cells": 127, "mean_from_the_stack_with_no_layer": 0.244}, "r2SCAN": {"vacuum_step_hafnia_less_silica_eV": -1.381, "slab_gap_eV": 4.098, "highest_filled_state_shares": {"Si": 0.0, "O": 0.95, "Hf": 0.03, "Al": 0.01, "Ti": 0.0}, "lowest_empty_state_shares": {"Si": 0.01, "O": 0.24, "Hf": 0.07, "Al": 0.0, "Ti": 0.68}, "threshold_shift_V": 0.37, "largest_force_left_eV_per_angstrom": 0.241, "dopants": {"Al": {"effective_coordination_number": 4.41, "oxygen_bond_angstrom": 1.826, "share_of_its_oxygens_on_Si": 0.11, "share_of_its_oxygens_on_Hf": 0.89}, "Ti": {"effective_coordination_number": 3.05, "oxygen_bond_angstrom": 1.771, "share_of_its_oxygens_on_Si": 0.17, "share_of_its_oxygens_on_Hf": 0.5}}, "Si_O_Si_bridges": 46, "oxygens_on_one_Si": 4, "O_O_bonds": 0}, "structure_from_the_learned_potentials": {"cell_angstrom": [10.5, 10.5, 27.0], "elements": "Si O Si Si Si O O O O Si O O Si O O O O O Si O O Si O O Si Si O Si O Si O O O O Si O O Si O Si O O O Si Si O Si Si Si O Si O O O Si O O O O O O O O Si O O O O O Si O O Hf O Hf O O O O O O Hf O O O Hf Hf O Hf O O Hf Hf Hf O O Hf O Hf O O Hf Hf Hf O Hf O O O Hf O O Hf Hf Hf O O O O O O Hf O O Hf O O O O O O O O O O Hf O O Hf Hf O O O O O O Al O Ti O Ti O O O Al", "tags": "00001001110001000001110011011001110110111000011011000011100110111100100022121212221221212222211121112112212222112212212112211122222111111211111111111111111", "positions_angstrom": [[8.664, 9.329, 5.997], [10.185, 8.838, 5.936], [7.684, 6.596, 5.85], [7.259, 2.282, 8.276], [9.053, 8.461, 10.861], [2.057, 10.131, 5.918], [5.978, 1.662, 7.482], [2.617, 5.493, 10.922], [3.723, 7.715, 11.591], [2.783, 2.377, 8.86], [9.453, 3.037, 5.003], [3.985, 9.291, 7.393], [4.941, 5.082, 6.023], [10.428, 0.109, 9.201], [10.035, 4.465, 7.252], [1.264, 8.725, 7.981], [8.048, 9.364, 7.517], [1.68, 3.224, 8.049], [7.469, 8.053, 8.316], [3.808, 10.335, 12.384], [3.531, 7.307, 9.11], [3.132, 0.981, 13.384], [6.226, 5.941, 5.507], [8.746, 0.332, 5.386], [5.235, 4.408, 8.992], [3.784, 6.484, 10.492], [8.416, 2.32, 7.16], [9.278, 0.777, 10.182], [4.116, 3.241, 9.142], [5.539, 1.998, 5.936], [4.389, 0.881, 5.666], [0.387, 6.208, 12.173], [10.481, 8.171, 10.195], [8.001, 1.387, 9.417], [3.386, 0.126, 6.707], [2.164, 1.97, 10.291], [0.427, 5.005, 9.683], [2.026, 5.938, 5.87], [8.818, 10.031, 11.132], [3.553, 9.293, 11.159], [6.704, 3.691, 8.904], [6.88, 1.986, 5.013], [7.811, 8.13, 5.248], [4.512, 8.522, 8.694], [0.859, 4.606, 8.166], [10.099, 1.82, 11.094], [1.112, 2.212, 11.496], [1.22, 8.806, 6.36], [1.066, 5.153, 11.181], [5.075, 5.507, 10.21], [9.922, 4.499, 5.623], [8.8, 5.603, 5.228], [1.813, 5.718, 7.471], [5.887, 7.891, 8.175], [9.986, 6.802, 13.386], [1.027, 3.746, 11.945], [3.276, 8.013, 14.687], [4.932, 5.23, 7.626], [3.539, 5.602, 5.404], [2.11, 9.574, 10.447], [4.317, 2.127, 13.401], [0.9, 5.006, 5.107], [4.675, 9.509, 9.985], [0.877, 9.3, 9.424], [7.881, 7.951, 9.873], [6.602, 9.808, 13.015], [4.967, 3.49, 5.712], [1.839, 7.519, 5.617], [3.05, 5.232, 14.802], [8.409, 1.913, 5.589], [7.998, 6.759, 7.464], [3.024, 1.074, 7.95], [6.155, 5.078, 20.471], [7.266, 3.328, 20.181], [4.542, 10.162, 17.913], [9.988, 10.326, 19.983], [8.736, 1.601, 18.081], [7.597, 1.579, 21.995], [8.497, 5.965, 16.941], [4.788, 1.576, 21.947], [9.987, 3.321, 19.979], [3.49, 10.326, 21.57], [8.424, 10.355, 16.295], [2.018, 10.325, 20.178], [7.268, 10.33, 20.182], [1.718, 8.416, 15.714], [0.903, 1.575, 20.46], [5.542, 7.01, 16.2], [0.905, 8.576, 20.463], [2.346, 8.577, 21.993], [2.346, 1.578, 21.986], [8.743, 3.326, 21.568], [0.905, 5.074, 20.461], [10.06, 3.199, 17.77], [0.729, 1.577, 18.203], [5.787, 7.055, 13.016], [6.156, 8.58, 20.469], [1.183, 6.594, 16.509], [10.072, 6.846, 17.877], [8.839, 3.247, 16.106], [4.739, 10.328, 19.987], [4.517, 6.801, 17.913], [4.555, 6.456, 14.5], [8.742, 10.328, 21.57], [7.599, 5.077, 21.997], [2.122, 1.578, 16.459], [10.04, 1.577, 21.939], [4.789, 5.077, 21.946], [2.017, 6.826, 20.179], [6.152, 1.579, 20.47], [7.681, 7.922, 14.892], [3.331, 1.235, 17.928], [3.491, 6.825, 21.571], [3.488, 3.326, 21.57], [9.894, 10.273, 17.778], [9.986, 6.825, 19.979], [4.789, 8.575, 21.943], [0.889, 10.292, 16.331], [2.346, 5.076, 21.992], [8.875, 7.713, 12.331], [5.91, 1.609, 18.305], [8.745, 6.826, 21.571], [7.599, 8.582, 21.997], [1.21, 3.441, 16.41], [4.798, 3.447, 17.844], [0.334, 5.011, 18.396], [4.738, 6.826, 19.986], [10.041, 5.074, 21.936], [4.738, 3.326, 19.988], [2.018, 3.328, 20.175], [10.041, 8.571, 21.939], [6.825, 1.938, 11.826], [0.646, 8.583, 18.327], [5.891, 8.5, 18.366], [2.859, 0.488, 14.883], [7.179, 8.687, 16.635], [8.711, 8.479, 17.898], [7.267, 6.829, 20.186], [7.258, 1.558, 16.659], [7.807, 4.856, 15.492], [0.294, 7.847, 14.308], [5.903, 10.305, 16.458], [5.759, 5.174, 18.429], [3.892, 2.851, 16.054], [1.696, 1.4, 12.765], [3.366, 5.127, 17.565], [5.166, 3.115, 14.825], [3.38, 8.561, 17.429], [7.13, 8.156, 13.233], [5.878, 4.728, 14.499], [6.078, 1.106, 12.997], [9.061, 5.678, 14.09], [6.538, 1.907, 14.676], [6.363, 3.493, 16.601], [2.117, 5.016, 16.266]]}, "structure_after_r2SCAN": {"cell_angstrom": [10.5, 10.5, 27.0], "elements": "Si O Si Si Si O O O O Si O O Si O O O O O Si O O Si O O Si Si O Si O Si O O O O Si O O Si O Si O O O Si Si O Si Si Si O Si O O O Si O O O O O O O O Si O O O O O Si O O Hf O Hf O O O O O O Hf O O O Hf Hf O Hf O O Hf Hf Hf O O Hf O Hf O O Hf Hf Hf O Hf O O O Hf O O Hf Hf Hf O O O O O O Hf O O Hf O O O O O O O O O O Hf O O Hf Hf O O O O O O Al O Ti O Ti O O O Al", "tags": "00001001110001000001110011011001110110111000011011000011100110111100100022121212221221212222211121112112212222112212212112211122222111111211111111111111111", "positions_angstrom": [[8.664, 9.329, 5.997], [10.185, 8.838, 5.936], [7.684, 6.596, 5.85], [7.259, 2.282, 8.276], [8.984, 8.425, 10.907], [2.057, 10.131, 5.918], [5.978, 1.662, 7.482], [2.573, 5.489, 10.921], [3.677, 7.692, 11.562], [2.774, 2.368, 8.861], [9.453, 3.037, 5.003], [3.985, 9.291, 7.393], [4.941, 5.082, 6.023], [10.352, 0.054, 9.191], [10.035, 4.465, 7.252], [1.264, 8.725, 7.981], [8.048, 9.364, 7.517], [1.68, 3.224, 8.049], [7.469, 8.053, 8.316], [3.73, 10.242, 12.345], [3.542, 7.29, 9.101], [2.948, 0.79, 13.378], [6.226, 5.941, 5.507], [8.746, 0.332, 5.386], [5.223, 4.393, 8.983], [3.767, 6.452, 10.488], [8.416, 2.32, 7.16], [9.227, 0.733, 10.186], [4.112, 3.221, 9.139], [5.539, 1.998, 5.936], [4.389, 0.881, 5.666], [0.269, 6.081, 12.167], [10.402, 8.123, 10.2], [7.963, 1.367, 9.422], [3.386, 0.126, 6.707], [2.145, 1.925, 10.277], [0.404, 4.959, 9.682], [2.026, 5.938, 5.87], [8.811, 10.003, 11.18], [3.478, 9.232, 11.101], [6.702, 3.69, 8.901], [6.88, 1.986, 5.013], [7.811, 8.13, 5.248], [4.512, 8.522, 8.694], [0.859, 4.606, 8.166], [10.049, 1.822, 11.043], [1.071, 2.155, 11.464], [1.22, 8.806, 6.36], [1.038, 5.088, 11.179], [5.052, 5.474, 10.204], [9.922, 4.499, 5.623], [8.8, 5.603, 5.228], [1.813, 5.718, 7.471], [5.887, 7.891, 8.175], [9.767, 6.577, 13.341], [1.056, 3.68, 11.943], [3.046, 7.431, 14.731], [4.932, 5.23, 7.626], [3.539, 5.602, 5.404], [2.029, 9.531, 10.439], [4.17, 1.859, 13.46], [0.9, 5.006, 5.107], [4.615, 9.522, 9.968], [0.799, 9.249, 9.421], [7.823, 7.957, 9.883], [6.299, 9.269, 12.623], [4.967, 3.49, 5.712], [1.839, 7.519, 5.617], [2.887, 4.645, 14.806], [8.409, 1.913, 5.589], [7.998, 6.759, 7.464], [3.024, 1.074, 7.95], [5.904, 4.431, 20.444], [7.015, 2.681, 20.154], [4.316, 9.47, 17.897], [9.737, 9.678, 19.956], [8.512, 1.058, 17.792], [7.346, 0.932, 21.968], [8.106, 5.916, 16.735], [4.537, 0.928, 21.92], [9.736, 2.674, 19.952], [3.239, 9.678, 21.543], [8.198, 9.622, 16.271], [1.767, 9.677, 20.151], [7.017, 9.683, 20.154], [1.515, 7.805, 15.827], [0.652, 0.928, 20.433], [5.326, 6.332, 16.182], [0.654, 7.928, 20.436], [2.095, 7.929, 21.966], [2.094, 0.931, 21.959], [8.492, 2.678, 21.541], [0.654, 4.427, 20.434], [9.853, 2.641, 17.707], [0.49, 0.961, 18.207], [5.471, 6.451, 12.883], [5.904, 7.932, 20.442], [0.924, 5.937, 16.461], [9.818, 6.294, 17.851], [8.791, 3.242, 16.108], [4.488, 9.681, 19.96], [4.305, 6.122, 17.894], [4.332, 5.907, 14.456], [8.491, 9.68, 21.543], [7.348, 4.429, 21.97], [1.913, 0.984, 16.458], [9.789, 0.929, 21.912], [4.538, 4.43, 21.919], [1.766, 6.178, 20.152], [5.901, 0.931, 20.443], [7.206, 7.559, 14.712], [3.12, 0.537, 17.887], [3.24, 6.177, 21.544], [3.237, 2.678, 21.543], [9.67, 9.704, 17.73], [9.734, 6.177, 19.952], [4.538, 7.928, 21.916], [0.715, 9.71, 16.328], [2.095, 4.428, 21.965], [8.739, 7.561, 12.303], [5.676, 0.919, 18.275], [8.494, 6.178, 21.544], [7.348, 7.934, 21.97], [1.032, 2.836, 16.42], [4.628, 2.79, 17.814], [0.01, 4.439, 18.374], [4.486, 6.179, 19.959], [9.79, 4.426, 21.909], [4.486, 2.678, 19.96], [1.767, 2.68, 20.148], [9.79, 7.924, 21.912], [6.522, 1.496, 11.77], [0.463, 7.933, 18.222], [5.675, 7.82, 18.352], [2.607, 0.106, 14.773], [7.036, 7.903, 16.677], [8.512, 7.969, 18.061], [7.016, 6.182, 20.159], [6.904, 0.738, 16.56], [7.612, 4.568, 15.353], [0.029, 7.489, 14.41], [5.66, 9.562, 16.435], [5.582, 4.518, 18.382], [3.712, 2.264, 16.072], [1.559, 1.261, 12.715], [3.131, 4.488, 17.58], [5.089, 2.574, 14.9], [3.156, 7.869, 17.439], [6.791, 7.633, 13.024], [5.755, 4.191, 14.475], [5.77, 0.575, 12.869], [8.779, 5.428, 13.919], [6.333, 1.199, 14.616], [6.168, 2.769, 16.518], [1.922, 4.407, 16.24]]}, "run_times": ["melt and quench of 2 cells with the learned potential PET-MAD, 64 runs (155 atoms): 1,878 to 4,129 s each on 4 vCPUs (AMD EPYC, Intel Xeon).", "r²SCAN relaxation, 128 runs (155 atoms): 105 to 705 s each on 16 vCPUs (AMD EPYC, Intel Xeon).", "HSE06 single point, 4 runs (155 atoms): 358 to 824 s each on 16 vCPUs (AMD EPYC, Intel Xeon)."]}